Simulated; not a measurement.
{"reaction": "SiF(OH)3 → Si(OH)3 + F", "what": "Loss of F from fluorotrihydroxysilane as a radical, in the gas", "ligands": {"OH": "hydroxo"}, "about": "Each species is calculated as one uncharged molecule in vacuum, in its lowest form found, whatever its form in a real solid, liquid or vapour. Molecules are chosen to fill series, and some have never been made.", "series": ["Loss of F from MF(OH)3 as a radical, in the gas", "Loss of X from Si(OH)3X as a radical, in the gas", "Loss of F from SiFZ3 as a radical, in the gas", "Loss of F from SiFₙ(OH)₄₋ₙ as a radical, in the gas"], "method": {"program": "The DFT code, in Gaussian basis sets, with all electrons and scalar relativity (X2C).", "structures": "Shapes, conformers and spins were searched with the learned potential OrbMol-v2. The lowest few of each spin were then relaxed in PBE0-D3(BJ), which also gave the harmonic vibrations. That used x2c-TZVPPall on C and H, and the energies' basis on other atoms.", "energies": "Single points on those structures, each with a search for lower electronic states, in x2c-TZVPPall (quadruple zeta from K on) with added diffuse functions, and with no counterpoise correction. Open shells are unrestricted, and so is a singlet where that lowers it. Each species has the spin that is lowest in ωB97M-V, which is the main method. ωB97M(2) is a double hybrid.", "CCSD(T)": "On restricted Hartree–Fock orbitals, in x2c-TZVPPall, plus MP2's change on going to x2c-QZVPPall with added diffuse functions. Hf to Hg instead have cc-pwCVTZ-PP and cc-pwCVQZ-PP, with core potentials. The valence is correlated, with any shells just under it, and the rest is frozen. It isn't extrapolated to a complete basis.", "thermal_terms": "An ideal gas at 1 bar, of rigid rotors with PBE0-D3(BJ)'s unscaled harmonic vibrations. The entropy of modes under about 100 cm⁻¹ is damped by Grimme's formula. Only one conformer counts, so entropies and free energies of floppy molecules are rough. All the methods share these terms, and the spin–orbit shift.", "charges_and_bond_orders": "Intrinsic charges and spin populations come from the DFT code's own form of intrinsic atomic orbitals, and bond orders are Wiberg–Mayer indices in similar orbitals.", "spin_orbit_coupling": "Only degenerate radicals' first-order lowering is counted, from their PBE0 orbitals, or for a free atom from the DFT code's built-in PBE atom."}, "check_against_measurements": "On 36 measured main-group bond enthalpies (nearly all to H, halogens or alkyls, and none of them to Ga or In), ωB97M-V is off by a mean of 10 kJ/mol (3.1%), and passes the marks that were set beforehand. Its changes between like molecules are 18% off, and 40 of the 40 clear ones have the right sign. The other methods' mean errors are PBE0-D3(BJ) 4.7% on 39, r²SCAN-D4 5.4% on 39, ωB97M(2) 3.3%, CCSD(T) 3.3% on 38. Cases that the two ωB97M functionals were probably fitted to don't count for those.", "check_of_the_search": "Of 139 random reactions that were searched again, with 2.5 times the effort and other random starts, 0 of 263 species and 2 of 32 saddles came out over 4 kJ/mol lower. The largest fall in a barrier was 41 kJ/mol (13%). The reaction enthalpies moved by a mean of 0.1 kJ/mol (0.04%). That leaves out 1 whose repeat hadn't ended.", "products_less_reactants": {"enthalpy_at_298_K_kJ_per_mol": {"ωB97M-V": 686.0, "PBE0-D3(BJ)": 657.1, "r²SCAN-D4": 665.0, "ωB97M(2)": 680.6, "CCSD(T)": 688.0}, "agreement": "The 5 values agree on its sign. They span 31 kJ/mol, or 5% of ωB97M-V's.", "its_parts_kJ_per_mol": {"ωB97M-V electronic energy": 694.5, "spin–orbit shift": -1.7, "PBE0-D3(BJ) zero-point energy": -11.7, "heating to 298 K": 4.9}, "PBE0-D3(BJ)_entropy_at_298_K_J_per_mol_K": 141, "ωB97M-V_Gibbs_energy_at_1_bar_kJ_per_mol": {"298 K": 644, "500 K": 615, "700 K": 587}, "D3(BJ)_dispersion's_part_of_PBE0's_value_kJ_per_mol": 1.6}, "the_broken_bond_in_PBE0-D3(BJ)": {"ligand": "F", "distances_Å": {"Si–F": 1.584}, "bond_order": 0.65, "relaxed_force_constant_N_per_m": 547, "ligand's_intrinsic_charge_e": -0.56, "ligand's_Bader_charge_e": -0.86, "electronic_energy_to_part_the_unrelaxed_fragments_kJ_per_mol": 671, "their_relaxation_afterwards_kJ_per_mol": {"the rest": -6, "the ligand": 0}}, "ceilings_on_the_rate": {"method": "A rough ceiling, as no path was searched: the equilibrium constant, times the rate at which the two products would rejoin if every collision of hard spheres 5 Å across did so, and at most kT/h. A barrier to rejoining, a change of spin or the need to line up makes the real rate lower, perhaps by powers of ten. It's the forward rate alone, in the high-pressure limit, so a small molecule at a reactor's pressure can be far slower, and a surface far faster. The rates aren't checked against measurements, and an error of 10 kJ/mol changes one 8-fold at 300 °C. The methods share their entropies, whose error can be tenfold too, and isn't in the spread.", "200 °C": {"log10_of_the_rate_per_s": {"ωB97M-V": -58.4, "PBE0-D3(BJ)": -55.2, "r²SCAN-D4": -56.0, "ωB97M(2)": -57.8, "CCSD(T)": -58.6}, "spread_across_methods_in_powers_of_ten": 3.4, "in_ωB97M-V": {"set_by": "the products' parting", "ΔH_kJ_per_mol": 687, "log10_of_the_prefactor_of_exp(−ΔH/RT)_per_s": 17.5}}, "300 °C": {"log10_of_the_rate_per_s": {"ωB97M-V": -45.2, "PBE0-D3(BJ)": -42.5, "r²SCAN-D4": -43.3, "ωB97M(2)": -44.7, "CCSD(T)": -45.4}, "spread_across_methods_in_powers_of_ten": 2.8, "in_ωB97M-V": {"set_by": "the products' parting", "ΔH_kJ_per_mol": 687, "log10_of_the_prefactor_of_exp(−ΔH/RT)_per_s": 17.5}}, "400 °C": {"log10_of_the_rate_per_s": {"ωB97M-V": -35.9, "PBE0-D3(BJ)": -33.7, "r²SCAN-D4": -34.3, "ωB97M(2)": -35.5, "CCSD(T)": -36.1}, "spread_across_methods_in_powers_of_ten": 2.4, "in_ωB97M-V": {"set_by": "the products' parting", "ΔH_kJ_per_mol": 688, "log10_of_the_prefactor_of_exp(−ΔH/RT)_per_s": 17.4}}}, "species": [{"species": "SiF(OH)3", "name": "fluorotrihydroxysilane", "formula": "H3FO3Si", "spin": "singlet", "starts_relaxed": {"by the learned potential": 32, "by DFT, until clearly higher": 5}, "in_PBE0-D3(BJ)": {"bonds_to_the_centre": [{"ligand": "F", "count": 1, "distances_Å": {"Si–F": 1.584}, "bond_order": 0.65, "relaxed_force_constant_N_per_m": 547, "ligand's_intrinsic_charge_e": -0.56}, {"ligand": "OH", "count": 3, "distances_Å": {"Si–O": 1.627}, "bond_order": 0.79, "relaxed_force_constant_N_per_m": 504, "ligand's_intrinsic_charge_e": -0.46}], "angles_degrees": {"F–Si–O": [104, 108, 112], "O–Si–O": [107, 109, 115]}, "centre's_charge_e": {"intrinsic": 1.92, "Bader": 3.29}, "dipole_moment_D": 2.11, "highest_filled_level_eV": -9.53, "orbital_gap_eV": 8.94, "zero_point_energy_kJ_per_mol": 122.2, "entropy_at_298_K_J_per_mol_K": 337, "strongest_harmonic_infrared_bands_[cm⁻¹,km/mol]": [[818, 155], [831, 336], [958, 192], [1011, 452], [3945, 229]], "atoms_Å": "Si 0.000 0.000 0.000; F -1.265 -0.953 0.041; O 0.222 0.627 1.485; H -0.533 0.993 1.943; O -0.350 1.074 -1.160; H 0.359 1.624 -1.488; O 1.356 -0.795 -0.392; H 1.833 -1.234 0.310"}}, {"species": "Si(OH)3", "name": "trihydroxosilicon", "formula": "H3O3Si", "spin": "doublet", "⟨S²⟩_in_ωB97M-V": 0.751, "starts_relaxed": {"by the learned potential": 32, "by DFT, until clearly higher": 4}, "in_PBE0-D3(BJ)": {"bonds_to_the_centre": [{"ligand": "OH", "count": 3, "distances_Å": {"Si–O": 1.64}, "bond_order": 0.84, "relaxed_force_constant_N_per_m": 463, "ligand's_intrinsic_charge_e": -0.45}], "angles_degrees": {"O–Si–O": [108]}, "centre's_charge_e": {"intrinsic": 1.36, "Bader": 2.45}, "centre's_intrinsic_spin_population": 0.73, "dipole_moment_D": 1.44, "highest_filled_level_eV": -5.88, "orbital_gap_eV": 3.86, "zero_point_energy_kJ_per_mol": 110.5, "entropy_at_298_K_J_per_mol_K": 319, "strongest_harmonic_infrared_bands_[cm⁻¹,km/mol]": [[150, 106], [259, 186], [797, 507], [949, 254], [3929, 315]], "atoms_Å": "Si 0.000 0.000 0.000; O -1.022 1.239 -0.331; H -1.596 1.535 0.376; O -0.897 -1.323 0.365; H -0.425 -2.130 0.571; O 0.868 -0.326 -1.353; H 1.438 0.368 -1.686"}}, {"species": "F", "name": "fluorine atom", "formula": "F", "smiles": "[F]", "spin": "doublet", "⟨S²⟩_in_ωB97M-V": 0.752}], "run_times": ["search over shapes, conformers and spins, with the learned potential OrbMol-v2, 2 runs (7 to 8 atoms): 33 to 35 s each on 4 vCPUs (AMD EPYC).", "PBE0-D3(BJ) relaxations and vibrations, in the DFT code, 3 runs (1 to 8 atoms): 4 to 129 s each on 4 vCPUs (AMD EPYC).", "single points in four functionals, with PBE0's charges and bond orders, in the DFT code, 3 runs (1 to 8 atoms): 3 to 46 s each on 4 vCPUs (AMD EPYC).", "CCSD(T) in a triple-zeta basis, and MP2 in a quadruple-zeta one, in the DFT code, 2 runs (7 to 8 atoms): 22 to 36 s each on 8 vCPUs (AMD EPYC).", "CCSD(T) in a triple-zeta basis, and MP2 in a quadruple-zeta one, in the DFT code (1 atoms): 4 s on 4 vCPUs (AMD EPYC).", "PBE0-D3(BJ) single points of the two unrelaxed fragments, in the DFT code (7 atoms): 5 s on 4 vCPUs (AMD EPYC)."]}